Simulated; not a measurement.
{"formula": "Sr4CoHfO8", "space_group": "Cmmm", "property": "Bader charges", "method": {"name": "r²SCAN+U (U = 2.3 eV on Co), with Bader's analysis of the density", "program": "our DFT code", "known_error": "In our tests on over 100 crystals, our DFT code's and VASP's mean charges of an element differed by 0.01 e in the median, and by about 0.3 e at most, in perchlorates, where our DFT code's match a calculation with all the electrons."}, "notes": ["Sites are numbered by element in the order of the structure's list, and are given only where an element's atoms differ by 0.05 e or more.", "A Bader charge is not an oxidation state: in a salt it's usually smaller, and in an alloy it also counts how the atoms share the space.", "Our own script averages the atoms' charges, and gives any maximum of the density on a bond between two like atoms of a non-metal or metalloid to those atoms.", "The values leave out spin–orbit coupling.", "The remaining notes are on the crystal's structure and ground state.", "In our tests on oxides, the gap in r²SCAN with a U missed measured ones by 0.5 eV on average, and was about as often too wide as too narrow.", "r²SCAN+U can choose the wrong magnetic order, or give one to a crystal that really has none."], "structure": {"cell": {"a": 5.511, "b": 12.656, "c": 5.507}, "sites": [["Sr", "4i", 0, 0.3529, 0], ["Sr", "4j", 0, 0.1439, 0.5], ["Co", "2a", 0, 0, 0], ["Hf", "2c", 0.5, 0, 0.5], ["O", "4i", 0, 0.1541, 0], ["O", "4j", 0, 0.3354, 0.5], ["O", "8o", 0.2398, 0, 0.2382]], "relaxed_in": "r²SCAN+U (U = 2.3 eV on Co)", "starting_structure": "a guess, made by putting other elements into another crystal's structure, and relaxing or resizing it with learned potentials"}, "values": {"mean_charges_e": {"Sr": 1.59, "Co": 1.7, "Hf": 2.6, "O": -1.33}, "charges_of_unlike_sites_e": {"O1": -1.29, "O2": -1.48, "O3": -1.29}, "mean_basin_volumes_Å3": {"Sr": 16.4, "Co": 6.6, "Hf": 9.4, "O": 13.8}}, "ground_state": {"method": "r²SCAN+U", "program": "our DFT code", "energy_above_hull_meV_per_atom": 5, "magnetic_order": "antiferromagnetic"}, "run_times": {"this_property": ["Our DFT code, r²SCAN+U single point with Bader charges (28 atoms, 120 k-points, spin-polarised): 1.7 min on 16 vCPUs (AMD EPYC)."]}}